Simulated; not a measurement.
{"step": "Mo((CH3)3CN)(N(CH3)2)2* → Mo(N(CH3)2)2* + (CH3)3CN*", "face": "hexagonal MoSi₂(10-11)", "about": "Part of a network of reactions for the thermal atomic layer deposition of MoSi2 on itself. The slab was cut from the crystal at rev-vdW-DF2's lattice (a = 4.612, c = 6.600 Å), and is 6.8 Å thick, with its lowest 45% of atoms held and Si outermost. In rev-vdW-DF2 it had the lowest surface energy, by only 0.7%, of 24 endings of 6 low-index faces that aren't polar, each in its smallest cell, at chemical potentials midway between those of the film's equilibria with its two neighbouring solids. In rev-vdW-DF2's tests of this slab with Cl, CO and an adatom, a finer k-mesh than the energies' moved an energy of adsorption by up to 0.02 eV (1.5%), a wider cell (where the site was the same) by 0.02 eV (1.3%), and more held layers by 0.03 eV (2.0%), where the percentages are of those energies' mean size. The solid MoSi2 of a cycle's reactions is the usual form, against which this one's static energy is +0.028 eV an atom in rev-vdW-DF2. The film is taken to be this form of the crystal, though it may grow in another, or be amorphous.", "method": "Plane-wave PAW DFT in our DFT code. rev-vdW-DF2 made the structures and vibrations, from starts that learned potentials proposed, and r²SCAN+rVV10, optB88-vdW and RPBE are single points on those structures. optB88-vdW is close kin to rev-vdW-DF2, so their agreement shows little, and RPBE has no dispersion, so it binds large fragments too weakly. A star marks what is adsorbed. Each fragment is alone in its cell on a clean face, where a film that grows is crowded and rough. Energies are electronic, with no zero-point energy unless they say so. The slab is Mo30Si70, with its lowest 45 atoms held, in a cell of 1.78 nm² by 25 Å, with a dipole correction. Its k-mesh is 2×2 shifted for structures and 2×2 shifted for energies, which are extrapolated from a Gaussian smearing of 0.2 eV. Each energy had a search for lower electronic states. rev-vdW-DF2's also tested for a magnet, and the other methods have spin only where it found one. Wavenumbers are with the slab held still, so by the reduced mass the stretch of a bond to one of its atoms is too low, by up to about half where that atom is much the lighter. Reactants and products are each at their lowest found, and apart, from runs that aren't among those timed here. Atoms count as bonded within 1.22 times the sum of their covalent radii plus 0.1 Å, and hollows of different stacking aren't told apart.", "search": "The learned potential PET-MAD began 18 scans and 40 guesses with the bonds half made, and refined the lowest, which it also tried at 24 other places. Another learned potential climbed from 32 copies of the lowest tops. DFT tried 3 of the lowest paths, and a lower one may exist. Moves between sites and conformers are taken to be faster than the step. One calculator jumped between all these structures, which is the likely cause of any warning on its trajectory's energy.", "known_errors": ["Against 15 barriers of small molecules on Ru, Rh, Ir and NiAl, derived from measurements (three are those of functionals that match molecular beams, one of them RPBE), the mean absolute error was 0.41 eV (46% of the mean size) in rev-vdW-DF2, 0.50 (55%) in r²SCAN+rVV10, 0.35 (39%) in optB88-vdW and 0.16 (18%) in RPBE. On average rev-vdW-DF2 put the 7 from the gas 0.56 eV (77%) too low, the 5 splittings on the surface 0.29 eV (31%) too low and the 3 recombinations 0.28 eV (22%) too high. In rev-vdW-DF2, 29 differences between them of over 0.2 eV (0.87 on average) were 58% off, and 86% had the right sign. So rev-vdW-DF2 missed our pass mark (0.2 eV and 25%, with differences under 50% off and 85% right in sign). RPBE met it. Trends between faces are barely tested. No measured case had a halogen, a precursor or a large ligand, or was on Mo or a silicide.", "In all 26 whole reactions that were checked against tabulated enthalpies (of metal halides, carbonyls and RuO₄), all four methods put the way from the gaseous precursor to the film too far uphill, by a mean 1.6 to 1.9 eV a molecule (47% to 57% of the mean size). Their spread doesn't show this error, and how it's shared among the steps is unknown.", "A random 162 steps were searched again on PET-MAD alone, about three times as hard and from another seed. In rev-vdW-DF2 its top was over 0.1 eV lower (about 14% of a typical barrier) in 24, and that much higher in 11. Only 10 of the lower ones were converged saddles that lead to the products, and those were at most 0.5 eV lower.", "As a test of the program alone, VASP made r²SCAN+rVV10 single points on the same structures for 1099 steps of smaller fragments without spin. Its barriers differed from our DFT code's by a mean 0.004 eV (0.6% of their mean size), and by at most 0.03."], "outcome": "The top is a saddle that was converged on DFT's forces, with a negative curvature along its mode. DFT relaxations from its two sides gave the structures before and after it. Those could stop at 0.05 eV/Å, so either may be a shelf and no true minimum.", "top_above_the_reactants_eV": {"rev-vdW-DF2": 0.41, "r²SCAN+rVV10": 0.51, "optB88-vdW": 0.39, "RPBE": 0.44, "range": "0.12 eV, 27% of their mean size (0.12 eV without RPBE)"}, "reaction_energy_eV": {"rev-vdW-DF2": -0.85, "r²SCAN+rVV10": -0.64, "optB88-vdW": -0.87, "RPBE": -0.65, "range": "0.23 eV, 31% of their mean size (0.23 eV without RPBE)", "signs": "agree"}, "rates": {"about": "By transition-state theory, at kT/h over the highest in free energy of the top and the two sides, with no tunnelling, diffusion or count of equivalent paths. Where two fragments meet, a constant is per site, and is to be multiplied by both coverages. The adsorbate's atoms vibrate harmonically on a rigid slab, with imaginary modes and those under 50 cm⁻¹ raised to that, which understates the entropy of what is loosely bound.", "°C": [200, 300, 400], "forward": {"rev-vdW-DF2_zero_point_change_to_the_top_eV": -0.04, "rev-vdW-DF2_prefactor_over_the_top_at_300_°C_per_s": "4.6e+12", "log10_rate_constant_per_s": {"rev-vdW-DF2": [8.6, 9.4, 9.9], "r²SCAN+rVV10": [7.6, 8.5, 9.1], "optB88-vdW": [8.9, 9.6, 10.1], "RPBE": [8.3, 9.1, 9.6], "range": [1.3, 1.1, 1.0], "range_without_RPBE": [1.3, 1.1, 1.0]}}, "backward": {"rev-vdW-DF2_zero_point_change_to_the_top_eV": 0.01, "rev-vdW-DF2_prefactor_over_the_top_at_300_°C_per_s": "1.4e+12", "log10_rate_constant_per_s": {"rev-vdW-DF2": [-1.4, 0.9, 2.6], "r²SCAN+rVV10": [-0.3, 1.9, 3.4], "optB88-vdW": [-1.3, 1.0, 2.7], "RPBE": [0.4, 2.4, 3.9], "range": [1.8, 1.5, 1.3], "range_without_RPBE": [1.1, 1.0, 0.8]}}}, "in_rev-vdW-DF2": {"apart": {"Mo((CH3)3CN)(N(CH3)2)2*": "Mo to 1 Mo and 4 Si; N to 1 Si (×2)", "Mo(N(CH3)2)2*": "Mo to 2 Mo and 3 Si; N to 1 Si", "(CH3)3CN*": "N to 1 Mo and 2 Si"}, "along_the_path": {"before": {"eV_against_the_top_on_the_structures_mesh": -0.07, "parting_Mo1–N15_Å": 2.25, "bonded": "Mo to 1 Mo and 5 Si; N to 2 Si; N to 1 Si"}, "top": {"eV_against_the_top_on_the_structures_mesh": 0.0, "parting_Mo1–N15_Å": 2.56, "bonded": "Mo to 1 Mo and 4 Si; N to 2 Si; N to 1 Si"}, "after": {"eV_against_the_top_on_the_structures_mesh": -0.12, "parting_Mo1–N15_Å": 3.29, "bonded": "Mo to 1 Mo and 4 Si; N to 2 Si; N to 1 Si"}}, "at_the_top": {"bonds_to_the_slab_Å": {"Mo1–Si(s)": [2.43, 2.45, 2.84, 3.08], "Mo1–Mo(s)": [3.32], "N15–Si(s)": [1.79, 1.89], "N29–Si(s)": [1.88]}, "own_bonds_Å": {"C2–C6": 1.53, "C6–C7": 1.53, "C6–C11": 1.53, "Mo1–N15": 2.56, "C6–N15": 1.5, "Mo1–N20": 1.97, "C16–N20": 1.46, "N20–C21": 1.46, "Mo1–N29": 2.24, "C25–N29": 1.49, "N29–C30": 1.48}, "bader_charge_e": -1.45, "bader_charges_e": {"Mo1": 0.95, "C2": 0.01, "C6": 0.33, "C7": 0.01, "C11": 0.02, "N15": -1.76, "C16": 0.33, "N20": -1.02, "C21": 0.3, "C25": 0.29, "N29": -1.33, "C30": 0.29}, "work_function_eV": {"clean": 5.08, "with_it": 3.85}, "d_band_centre_of_the_bonded_atoms_when_clean_eV": -0.1, "largest_move_of_a_slab_atom_Å": 0.38, "wavenumbers_cm-1": "43 68 75 88 91 92 113 122 132 150 170 178 189 194 221 223 240 252 256 268 276 279 294 302 307 322 356 384 397 435 464 488 505 538 599 776 872 896 906 910 920 928 993 1005 1009 1013 1035 1068 1093 1096 1120 1127 1156 1191 1204 1206 1214 1338 1342 1369 1373 1377 1394 1400 1411 1415 1416 1417 1420 1423 1430 1436 1439 1439 1442 1447 1451 1459 2875 2882 2894 2920 2923 2925 2932 2936 2940 2960 2995 2996 2998 3003 3014 3016 3022 3030 3033 3039 3064", "structure_Å": "Mo1 0.00 0.00 1.16; C2 4.19 -2.18 2.50; H3 4.54 -2.46 3.51; H4 4.89 -1.44 2.09; H5 4.24 -3.08 1.86; C6 2.77 -1.63 2.58; C7 1.87 -2.73 3.17; H8 1.92 -3.64 2.55; H9 2.22 -2.99 4.18; H10 0.83 -2.40 3.23; C11 2.78 -0.38 3.46; H12 1.77 0.06 3.54; H13 3.15 -0.61 4.47; H14 3.44 0.39 3.02; N15 2.24 -1.24 1.23; C16 -0.79 -0.36 4.10; H17 -0.39 -1.14 4.78; H18 -1.81 -0.11 4.46; H19 -0.16 0.52 4.19; N20 -0.84 -0.85 2.73; C21 -1.73 -2.01 2.65; H22 -1.47 -2.76 3.41; H23 -2.78 -1.69 2.84; H24 -1.69 -2.47 1.66; C25 -1.49 2.50 2.58; H26 -1.44 2.17 3.63; H27 -2.37 2.06 2.10; H28 -1.60 3.60 2.57; N29 -0.26 2.12 1.84; C30 0.91 2.71 2.53; H31 1.83 2.44 2.00; H32 0.83 3.81 2.55; H33 0.96 2.34 3.56; Mo(s) 1.68 1.59 -1.22; Si(s) 0.25 -0.52 -1.21; Si(s) -2.10 0.16 -0.04; Si(s) 1.64 -2.29 -0.08; Si(s) -0.34 2.58 0.02; Si(s) 3.18 -0.14 0.02"}}, "notes": ["Whatever has over nine atoms other than H is in a wider cell than the rest. Each energy is taken against its own cell's clean slab."], "doubts": ["Some of these results are doubtful; see the notes after them."], "notes_on_the_results": {"doubts": ["On a rigid slab the saddle has no imaginary mode, so its lowest one is left out of the rates."]}, "run_times": ["a search for a fragment's poses with the learned potential PET-MAD (133 atoms): 1,392 s on 16 vCPUs (AMD EPYC).", "a search for a step's saddles with the learned potential PET-MAD (133 atoms): 3,637 s on 16 vCPUs (Intel Xeon).", "rev-vdW-DF2 search for a saddle and its ends in our DFT code, with the learned potential PET-MAD choosing the steps, 2 runs (133 atoms): 939 to 1,350 s each on 16 vCPUs (AMD EPYC, Intel Xeon).", "rev-vdW-DF2 relaxation of a slab in our DFT code (100 atoms): 159 s on 16 vCPUs (Intel Xeon).", "rev-vdW-DF2 single point on a slab in our DFT code, with a search for lower electronic states, 3 runs (100 to 133 atoms): 22 to 428 s each on 16 vCPUs (AMD EPYC, Intel Xeon).", "r²SCAN+rVV10 single point on a slab in our DFT code, with a search for lower electronic states, 2 runs (100 to 133 atoms): 117 to 158 s each on 16 vCPUs (AMD EPYC, Intel Xeon).", "optB88-vdW single point on a slab in our DFT code, with a search for lower electronic states, 2 runs (100 to 133 atoms): 34 to 90 s each on 16 vCPUs (AMD EPYC, Intel Xeon).", "RPBE single point on a slab in our DFT code, with a search for lower electronic states, 2 runs (100 to 133 atoms): 27 to 60 s each on 16 vCPUs (AMD EPYC, Intel Xeon).", "searches for saddles and their ends with a learned potential, and not DFT (133 atoms): 32 s on one shared H100.", "rev-vdW-DF2 force constants of an adsorbate by finite differences in our DFT code, 6 runs (133 atoms): 644 to 3,513 s each on 16 vCPUs (AMD EPYC, Intel Xeon)."]}